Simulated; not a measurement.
{"formula": "Cd2PtO4", "space_group": "Pbam", "property": "spin–orbit splittings at the band edges", "method": {"name": "r²SCAN with spin–orbit coupling", "program": "dft", "known_error": "In our tests on 11 semiconductors with no atom heavier than tellurium, r²SCAN's split-off energies were typically 5% under the measured ones (in Carrier and Wei, arXiv:cond-mat/0403409), while its gaps are usually too narrow, and its spin splittings have had only one test against measurement (Sakano et al., arXiv:1205.3005)."}, "notes": ["The bands, and so the gap, were made self-consistent with spin–orbit coupling, with no atom moved.", "The crystal has an inversion, which with time reversal keeps every level twofold, so no band's spins are split.", "Coordinates of k are in the reciprocal axes of the conventional cell.", "The remaining notes are on the crystal's structure and ground state.", "The gap of an oxide of Zn, Cd, In or tetravalent Sn in r²SCAN is often half the real one."], "structure": {"cell": {"a": 5.561, "b": 9.782, "c": 3.152}, "sites": [["Cd", "4g", 0.0583, 0.3216, 0], ["Pt", "2b", 0, 0, 0.5], ["O", "4g", 0.2233, 0.0374, 0], ["O", "4h", 0.1389, 0.8094, 0.5]], "relaxed_in": "r²SCAN", "starting_structure": "a calculated one from the Open Quantum Materials Database"}, "values": {"r²SCAN_gap_without_the_coupling_eV": 1.01, "r²SCAN_gap_with_the_coupling_eV": 1.0, "valence_top_at": "zone-boundary point k = (0, 0, 0.5)", "conduction_bottom_at": "Γ", "valence_spin_splitting_meV": 0, "valence_spin_splitting_coefficient_α_eV_Å": 0, "conduction_spin_splitting_meV": 0, "conduction_spin_splitting_coefficient_α_eV_Å": 0}, "ground_state": {"method": "r²SCAN", "program": "dft", "energy_above_hull_meV_per_atom": 0, "magnetic_order": "none"}, "notes_on_the_results": {"notes": ["Without the coupling, neither edge is a threefold level that lies clear of the other bands, so no split-off energy is given."]}, "run_times": {"this_property": ["r²SCAN+SOC single point with band energies (14 atoms, 60 k-points, with a search for the band edges over many further k-points): 11 s on 16 vCPUs (Intel Xeon)."]}}